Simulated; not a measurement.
{"series": "A metal's adatom takes a ligand from the terrace and desorbs (the element that it takes: Cl; the atoms of that element that it already has: 2; its other ligands, which are O atoms: 1; the atoms of that element on the cell's terrace: 4)", "what_changes": "the metal and its face", "about": "These values are gathered from the members' own records, and the series may have further members that aren't given here. A pair of members is compared in the methods that have both. The methods disagree on it if two put it in opposite orders, each by more than any stated margin, and it's otherwise too close to tell if one is within that margin. Signs are counted likewise. A percentage is null where the mean size is within the margin. Agreement between methods doesn't show that they're right.", "quantities": [{"quantity": "the barrier to the ligand's uptake, from the lowest earlier minimum, in eV"}, {"quantity": "the reaction energy of the ligand's uptake, to the lowest adsorbed product found, in eV", "methods_and_checks": ["Plane-wave PAW DFT on slabs in the DFT code, with no zero-point terms. A learned potential proposed the structures, r²SCAN+rVV10 converged them, and any other method is a single point on those. This sort of step hasn't been checked against measurements. In a related check of 14 measured bonds of H, O, Cl and I atoms to metals, r²SCAN+rVV10 overbound by a mean 12% (28% in the four with a halogen), where RPBE erred by 5%. RPBE has no dispersion term, so can put a state that dispersion binds, as it does a large adsorbed molecule, far too high. The methods' agreement is therefore also counted without it."]}, {"quantity": "the desorption energy of the lowest adsorbed product found, in eV", "methods_and_checks": ["Plane-wave PAW DFT on slabs in the DFT code, with no zero-point terms. A learned potential proposed the structures, r²SCAN+rVV10 converged them, and any other method is a single point on those. This sort of step hasn't been checked against measurements. In a related check of 14 measured bonds of H, O, Cl and I atoms to metals, r²SCAN+rVV10 overbound by a mean 12% (28% in the four with a halogen), where RPBE erred by 5%. RPBE has no dispersion term, so can put a state that dispersion binds, as it does a large adsorbed molecule, far too high. The methods' agreement is therefore also counted without it."], "agreement": {"margin": 0.03, "all methods but RPBE": {"on_each_pair's_order": {"agree": 14, "disagree": 0, "too_close_to_tell": 1}}, "all methods": {"on_each_pair's_order": {"agree": 12, "disagree": 2, "too_close_to_tell": 1}}, "rev-vdW-DF2 against r²SCAN+rVV10": {"on_each_pair's_order": {"agree": 14, "disagree": 0, "too_close_to_tell": 1}, "mean_difference": -0.557, "mean_absolute_difference_as_percent_of_the_mean_size": 9.6}, "RPBE against r²SCAN+rVV10": {"on_each_pair's_order": {"agree": 12, "disagree": 2, "too_close_to_tell": 1}, "mean_difference": -2.77, "mean_absolute_difference_as_percent_of_the_mean_size": 48.0}}}, {"quantity": "the reaction energy, to the product in the gas, in eV", "methods_and_checks": ["Plane-wave PAW DFT on slabs in the DFT code, with no zero-point terms. A learned potential proposed the structures, r²SCAN+rVV10 converged them, and any other method is a single point on those. This sort of step hasn't been checked against measurements. In a related check of 14 measured bonds of H, O, Cl and I atoms to metals, r²SCAN+rVV10 overbound by a mean 12% (28% in the four with a halogen), where RPBE erred by 5%. RPBE has no dispersion term, so can put a state that dispersion binds, as it does a large adsorbed molecule, far too high. The methods' agreement is therefore also counted without it."], "agreement": {"margin": 0.03, "all methods but RPBE": {"on_each_pair's_order": {"agree": 15, "disagree": 0}}, "all methods": {"on_each_pair's_order": {"agree": 13, "disagree": 2}}, "rev-vdW-DF2 against r²SCAN+rVV10": {"on_each_pair's_order": {"agree": 15, "disagree": 0}, "mean_difference": -0.612, "mean_absolute_difference_as_percent_of_the_mean_size": 10.1}, "RPBE against r²SCAN+rVV10": {"on_each_pair's_order": {"agree": 13, "disagree": 2}, "mean_difference": -2.82, "mean_absolute_difference_as_percent_of_the_mean_size": 46.8}}}]}